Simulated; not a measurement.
{"formula": "FeAm2SbO7", "space_group": "Imma", "property": "effective masses", "method": {"name": "r²SCAN+U without spin–orbit coupling or phonons, as the bare bands' conductivity masses, averaged over each edge's carriers at 300 K", "program": "The DFT code and BoltzTraP2 26.3.1"}, "notes": ["A carrier's mass is the harmonic mean over directions.", "The distance to the next band is the least at one k-point, among the states within 0.1 eV of the edge.", "The masses are averaged over magnetic domains.", "A density-of-states mass is that of one band with both spins which would hold as many carriers.", "The moments are held in their order, which a real crystal may have lost at 300 K. Another order, even of nearly the same energy, can halve or double a heavy mass.", "These masses can depend strongly on the U, and with the same U two codes differed by a quarter in one of our tests. Real carriers in such a crystal may hop as small polarons, which are left out.", "In reality an actinide's 5f bands are much changed by spin–orbit coupling and by correlation, which are left out, so the figures for any edge that is made of them are only a rough guide.", "Coordinates of k are in the reciprocal axes of the conventional cell.", "The remaining notes are on the crystal's structure and ground state.", "Nearly all the compounds of Am from which the hull is built are copies of like elements' compounds, so a missing competing phase is likelier than usual.", "A partly filled 5f shell has several states in r²SCAN, and a calculation can end in one that is up to 0.1 eV per atom above the lowest, with another gap and another ranking of the magnetic orders. In our tests against measurement, r²SCAN bound trivalent americium too weakly, by about 0.8 eV for each Am atom, and tetravalent by 0.4. So it can make americium divalent where it really isn't.", "The ground state's moments on americium are the spins alone, without the orbital moments that spin–orbit coupling brings. In trivalent americium, the usual kind, the orbital moment cancels the spin, so americium may really have no moment.", "r²SCAN puts the filled 5f levels of americium too high and the empty ones too low, so the real gap may be much wider than r²SCAN's, as it was by 1.5 to 2 eV in our tests of three dioxides.", "The ground state's two gaps alone don't show whether spin–orbit coupling has inverted the bands.", "r²SCAN+U can choose the wrong magnetic order, or give one to a crystal that really has none."], "caution": "Some of these results are doubtful; see the notes after them.", "values": {"electron_mass_mₑ": 5.0, "electron_masses_by_direction_mₑ": {"along b": 3.8, "along a": 5.5, "along c": 6.3}, "electron_density_of_states_mass_mₑ": 3.4, "effective_density_of_conduction_states_at_300_K_per_cm3": 1.6e+20, "conduction_bottom_at": "zone-boundary point k = (0.5, 0, 0.5)", "distance_to_the_next_conduction_band_of_its_spin_eV": 0.13, "distance_to_the_conduction_bottom_of_the_other_spin_eV": 0.58, "hole_mass_mₑ": 3.3, "hole_masses_by_direction_mₑ": {"along b": 1.6, "along c": 5.6, "along a": 10}, "hole_density_of_states_mass_mₑ": 3.3, "effective_density_of_valence_states_at_300_K_per_cm3": 1.5e+20, "valence_top_at": "Γ", "distance_to_the_next_valence_band_of_its_spin_eV": 0.05, "distance_to_the_valence_top_of_the_other_spin_eV": 1.67}, "structure": {"cell": {"a": 7.316, "b": 7.433, "c": 10.395}, "sites": [["Fe", "4c", 0.25, 0.25, 0.25], ["Am", "4a", 0, 0, 0], ["Am", "4d", 0.25, 0.25, 0.75], ["Sb", "4b", 0, 0, 0.5], ["O", "4e", 0, 0.25, 0.1648], ["O", "4e", 0, 0.25, 0.5746], ["O", "4e", 0, 0.25, 0.8735], ["O", "16j", 0.1998, 0.0401, 0.3753]], "relaxed_in": "r²SCAN+U (U = 2.5 eV on Fe)", "starting_structure": "a guess, made by putting other elements into another crystal's structure, with its cell estimated from like compounds, by learned potentials and a fit to DFT's volumes"}, "ground_state": {"method": "r²SCAN+U", "program": "dft", "energy_above_hull_meV_per_atom": 0, "magnetic_order": "ferrimagnetic"}, "notes_on_the_results": {"notes": ["HSE06 puts the conduction bottom at Γ, so the electrons' masses may differ from these.", "The gap of these bands, 0.28 eV, is well under HSE06's, 2.20, so their edges may be other states than the real ones, or have other shapes.", "The real crystal may be a metal, without these band edges."], "on_the_method": {"known_error": "We have no test on magnets or on bands as narrow as its electrons' and holes', whose masses depend strongly on the functional and the U, and whose real carriers often hop as small polarons."}}, "run_times": {"this_property": ["r²SCAN+U single point with band energies, 6 runs (22 atoms, 5×5×5 k-mesh, spin-polarised): from 63 s (bands at 1 k-point) to 3.3 min (bands at 260 k-points) on 16 vCPUs (Intel Xeon), summing to 14 min.", "BoltzTraP2, band interpolation and Boltzmann transport (22 atoms, 8 bands, 568 irreducible k-points): 7 s on 4 vCPUs (Intel Xeon).", "Together these used 3.7 vCPU-hours."]}}